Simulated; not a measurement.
{"material": "amorphous Y₀.₆Al₀.₄O₁.₅ on GaN", "family": "amorphous insulators on GaN and silicon carbide", "design": {"channel": "GaN", "host": "Y", "guest": "Al", "share": 0.4, "nitrogen": 0}, "what": "one periodic stack of amorphous Y₀.₆Al₀.₄O₁.₅ and GaN(0001), with two interfaces", "formula": "Al18Ga120Y26H18N120O75", "method": "Quenched from the melt with the learned potential PET-MAD, and partly relaxed in r²SCAN with the channel's inner planes held. The barriers use this stack's line-up, HSE06 edges for the channel, and dielectric-dependent PBE0 edges for the vibrating glass. The channel is two mirrored halves, whose backs are capped with hydrogen and face each other across a gap.", "check_against_measurements": {"summary": "Barriers for holes were compared with 18 photoemission values from three groups, mostly of simple oxides on GaN. A change of insulator within one group's values was 0.63 eV off, against 1.03 eV for predicting no change, but among the metal oxides alone it was hardly better than predicting no change. Barriers for electrons failed the same check (1.6 eV off, no better than no change), and oxynitrides, the interface's own dipole and the other properties are unchecked.", "properties": {"barrier for holes": {"bar": "missed, with an error in a change of 0.63 eV, where 0.5 was allowed and predicting no change gives 1.03", "least_change_taken_as_resolved": "0.65 eV"}}, "failed": {"barrier for electrons": "an error in a change of 1.63 eV, against a bar of 0.50 and 1.60 for predicting no change"}}, "known_limit": "Against 12 measured cases on GaN and SiC, ten of this method's conduction edges were within about 0.8 eV, as often high as low. MgO's was about 3 eV too low, and that of an oxide of Al and Ti 1.5 eV too high. So a change in the barrier for electrons between insulators was no better than predicting none.", "caveats": ["By our own rule, a cell is partly crystallised if its cations' strongest Bragg peak is over half a perfect crystal's. Glassy ones have 0.15 to 0.4 of it, and some lie between.", "The hybrid's gaps of these glasses can miss those of real films by about 2 eV either way. Silica's is 9.9 eV against a measured 8.9 (Afanas'ev and Stesmans, 2000), and MgO's barriers on GaN are 2.3 eV for holes and 0.1 for electrons, against a measured 1.2 and 2.8 (Supardan and colleagues, 2019)."], "quench_ps": 13.8, "partly_crystallised": false, "strongest_bragg_peak_of_the_cations": 0.258, "barriers_ev": {"electrons": 1.53, "holes": 1.522}, "r2scan_gap_at_one_k_point_ev": 2.297, "largest_force_left_ev_angstrom": 0.076, "structure_from_learned_potential": {"lattice_angstrom": [[9.567, 5.524, 0.0], [-9.567, 5.524, 0.0], [0.0, 0.0, 45.58]], "sites_fractional": [["Ga", 0.9971, 0.5003, 0.6145], ["Ga", 0.169, 0.8337, 0.615], ["Ga", 0.0003, 0.0082, 0.6127], ["Ga", 0.1738, 0.3377, 0.6168], ["Ga", 0.3326, 0.6677, 0.6184], ["Ga", 0.3308, 0.1673, 0.6156], ["Ga", 0.5061, 0.5094, 0.6175], ["Ga", 0.6694, 0.8369, 0.6159], ["Ga", 0.5002, 0.0069, 0.6171], ["Ga", 0.6643, 0.3343, 0.6152], ["Ga", 0.8369, 0.6724, 0.6127], ["Ga", 0.8349, 0.1685, 0.6176], ["N", 0.1668, 0.6657, 0.602], ["N", 0.3339, 0.0014, 0.6012], ["N", 0.1693, 0.1729, 0.6006], ["N", 0.3378, 0.5062, 0.6025], ["N", 0.4995, 0.836, 0.6039], ["N", 0.4985, 0.3376, 0.6025], ["N", 0.6695, 0.6725, 0.6009], ["N", 0.8307, 0.0034, 0.6007], ["N", 0.6695, 0.1698, 0.6024], ["N", 0.8318, 0.5007, 0.6005], ["N", 0.005, 0.8401, 0.6011], ["N", 0.0026, 0.3345, 0.6028], ["Ga", 0.1673, 0.6664, 0.5588], ["Ga", 0.3338, 0.0003, 0.5587], ["Ga", 0.1677, 0.1683, 0.5582], ["Ga", 0.3341, 0.5011, 0.5595], ["Ga", 0.4996, 0.8335, 0.5598], ["Ga", 0.4997, 0.3343, 0.5592], ["Ga", 0.6662, 0.6672, 0.5584], ["Ga", 0.8322, 0.0005, 0.5583], ["Ga", 0.6674, 0.1668, 0.5592], ["Ga", 0.833, 0.4994, 0.5581], ["Ga", 0.0012, 0.8344, 0.5582], ["Ga", 0.0003, 0.3327, 0.5593], ["N", 0.0, 0.5, 0.5445], ["N", 0.1667, 0.8333, 0.5445], ["N", 0.0, 0.0, 0.5445], ["N", 0.1667, 0.3333, 0.5445], ["N", 0.3333, 0.6667, 0.5445], ["N", 0.3333, 0.1667, 0.5445], ["N", 0.5, 0.5, 0.5445], ["N", 0.6667, 0.8333, 0.5445], ["N", 0.5, 0.0, 0.5445], ["N", 0.6667, 0.3333, 0.5445], ["N", 0.8333, 0.6667, 0.5445], ["N", 0.8333, 0.1667, 0.5445], ["Ga", 0.0, 0.5, 0.5016], ["Ga", 0.1667, 0.8333, 0.5016], ["Ga", 0.0, 0.0, 0.5016], ["Ga", 0.1667, 0.3333, 0.5016], ["Ga", 0.3333, 0.6667, 0.5016], ["Ga", 0.3333, 0.1667, 0.5016], ["Ga", 0.5, 0.5, 0.5016], ["Ga", 0.6667, 0.8333, 0.5016], ["Ga", 0.5, 0.0, 0.5016], ["Ga", 0.6667, 0.3333, 0.5016], ["Ga", 0.8333, 0.6667, 0.5016], ["Ga", 0.8333, 0.1667, 0.5016], ["N", 0.1667, 0.6667, 0.4876], ["N", 0.3333, 1.0, 0.4876], ["N", 0.1667, 0.1667, 0.4876], ["N", 0.3333, 0.5, 0.4876], ["N", 0.5, 0.8333, 0.4876], ["N", 0.5, 0.3333, 0.4876], ["N", 0.6667, 0.6667, 0.4876], ["N", 0.8333, 1.0, 0.4876], ["N", 0.6667, 0.1667, 0.4876], ["N", 0.8333, 0.5, 0.4876], ["N", 0.0, 0.8333, 0.4876], ["N", 1.0, 0.3333, 0.4876], ["Ga", 0.1667, 0.6667, 0.4446], ["Ga", 0.3333, 1.0, 0.4446], ["Ga", 0.1667, 0.1667, 0.4446], ["Ga", 0.3333, 0.5, 0.4446], ["Ga", 0.5, 0.8333, 0.4446], ["Ga", 0.5, 0.3333, 0.4446], ["Ga", 0.6667, 0.6667, 0.4446], ["Ga", 0.8333, 1.0, 0.4446], ["Ga", 0.6667, 0.1667, 0.4446], ["Ga", 0.8333, 0.5, 0.4446], ["Ga", 0.0, 0.8333, 0.4446], ["Ga", 1.0, 0.3333, 0.4446], ["N", 0.0, 0.5, 0.4306], ["N", 0.1667, 0.8333, 0.4306], ["N", 0.0, 0.0, 0.4306], ["N", 0.1667, 0.3333, 0.4306], ["N", 0.3333, 0.6667, 0.4306], ["N", 0.3333, 0.1667, 0.4306], ["N", 0.5, 0.5, 0.4306], ["N", 0.6667, 0.8333, 0.4306], ["N", 0.5, 0.0, 0.4306], ["N", 0.6667, 0.3333, 0.4306], ["N", 0.8333, 0.6667, 0.4306], ["N", 0.8333, 0.1667, 0.4306], ["Ga", 0.0, 0.5, 0.3876], ["Ga", 0.1667, 0.8333, 0.3876], ["Ga", 0.0, 0.0, 0.3876], ["Ga", 0.1667, 0.3333, 0.3876], ["Ga", 0.3333, 0.6667, 0.3876], ["Ga", 0.3333, 0.1667, 0.3876], ["Ga", 0.5, 0.5, 0.3876], ["Ga", 0.6667, 0.8333, 0.3876], ["Ga", 0.5, 0.0, 0.3876], ["Ga", 0.6667, 0.3333, 0.3876], ["Ga", 0.8333, 0.6667, 0.3876], ["Ga", 0.8333, 0.1667, 0.3876], ["N", 0.1667, 0.6667, 0.3736], ["N", 0.3333, 1.0, 0.3736], ["N", 0.1667, 0.1667, 0.3736], ["N", 0.3333, 0.5, 0.3736], ["N", 0.5, 0.8333, 0.3736], ["N", 0.5, 0.3333, 0.3736], ["N", 0.6667, 0.6667, 0.3736], ["N", 0.8333, 1.0, 0.3736], ["N", 0.6667, 0.1667, 0.3736], ["N", 0.8333, 0.5, 0.3736], ["N", 0.0, 0.8333, 0.3736], ["N", 1.0, 0.3333, 0.3736], ["H", 0.3333, 1.0, 0.3512], ["H", 0.1667, 0.1667, 0.3512], ["H", 0.3333, 0.5, 0.3512], ["H", 0.5, 0.8333, 0.3512], ["H", 0.6667, 0.6667, 0.3512], ["H", 0.6667, 0.1667, 0.3512], ["H", 0.8333, 0.5, 0.3512], ["H", 0.0, 0.8333, 0.3512], ["H", 1.0, 0.3333, 0.3512], ["Ga", 0.9924, 0.486, 0.0022], ["Ga", 0.1736, 0.8321, 0.9992], ["Ga", 0.0047, 0.996, 0.9986], ["Ga", 0.171, 0.3379, 0.9991], ["Ga", 0.3323, 0.6659, 0.0012], ["Ga", 0.333, 0.1631, 0.0003], ["Ga", 0.5015, 0.4986, 0.0014], ["Ga", 0.6662, 0.8275, 0.9977], ["Ga", 0.5092, 0.0054, 0.999], ["Ga", 0.6686, 0.3378, 0.0018], ["Ga", 0.8356, 0.6652, 0.002], ["Ga", 0.8443, 0.1651, 0.9991], ["N", 0.1622, 0.66, 0.0132], ["N", 0.3405, 0.0004, 0.0141], ["N", 0.1668, 0.1663, 0.013], ["N", 0.3368, 0.502, 0.0148], ["N", 0.5039, 0.8354, 0.013], ["N", 0.4982, 0.3304, 0.0143], ["N", 0.6677, 0.6662, 0.0146], ["N", 0.8348, 0.9933, 0.0118], ["N", 0.6769, 0.1709, 0.0134], ["N", 0.8332, 0.4994, 0.0161], ["N", 0.0064, 0.8328, 0.0141], ["N", 0.0029, 0.3263, 0.016], ["Ga", 0.1659, 0.6661, 0.0567], ["Ga", 0.3347, 0.0002, 0.0568], ["Ga", 0.1663, 0.1669, 0.0563], ["Ga", 0.3333, 0.4998, 0.0572], ["Ga", 0.5013, 0.8342, 0.0564], ["Ga", 0.4995, 0.3328, 0.0572], ["Ga", 0.6666, 0.6671, 0.0571], ["Ga", 0.8335, 0.9989, 0.056], ["Ga", 0.6685, 0.1672, 0.0565], ["Ga", 0.8332, 0.5, 0.058], ["Ga", 0.0014, 0.8338, 0.0568], ["Ga", 0.0003, 0.3318, 0.0577], ["N", 0.0, 0.5, 0.071], ["N", 0.1667, 0.8333, 0.071], ["N", 0.0, 0.0, 0.071], ["N", 0.1667, 0.3333, 0.071], ["N", 0.3333, 0.6667, 0.071], ["N", 0.3333, 0.1667, 0.071], ["N", 0.5, 0.5, 0.071], ["N", 0.6667, 0.8333, 0.071], ["N", 0.5, 0.0, 0.071], ["N", 0.6667, 0.3333, 0.071], ["N", 0.8333, 0.6667, 0.071], ["N", 0.8333, 0.1667, 0.071], ["Ga", 0.0, 0.5, 0.114], ["Ga", 0.1667, 0.8333, 0.114], ["Ga", 0.0, 0.0, 0.114], ["Ga", 0.1667, 0.3333, 0.114], ["Ga", 0.3333, 0.6667, 0.114], ["Ga", 0.3333, 0.1667, 0.114], ["Ga", 0.5, 0.5, 0.114], ["Ga", 0.6667, 0.8333, 0.114], ["Ga", 0.5, 0.0, 0.114], ["Ga", 0.6667, 0.3333, 0.114], ["Ga", 0.8333, 0.6667, 0.114], ["Ga", 0.8333, 0.1667, 0.114], ["N", 0.1667, 0.6667, 0.128], ["N", 0.3333, 1.0, 0.128], ["N", 0.1667, 0.1667, 0.128], ["N", 0.3333, 0.5, 0.128], ["N", 0.5, 0.8333, 0.128], ["N", 0.5, 0.3333, 0.128], ["N", 0.6667, 0.6667, 0.128], ["N", 0.8333, 1.0, 0.128], ["N", 0.6667, 0.1667, 0.128], ["N", 0.8333, 0.5, 0.128], ["N", 0.0, 0.8333, 0.128], ["N", 1.0, 0.3333, 0.128], ["Ga", 0.1667, 0.6667, 0.1709], ["Ga", 0.3333, 1.0, 0.1709], ["Ga", 0.1667, 0.1667, 0.1709], ["Ga", 0.3333, 0.5, 0.1709], ["Ga", 0.5, 0.8333, 0.1709], ["Ga", 0.5, 0.3333, 0.1709], ["Ga", 0.6667, 0.6667, 0.1709], ["Ga", 0.8333, 1.0, 0.1709], ["Ga", 0.6667, 0.1667, 0.1709], ["Ga", 0.8333, 0.5, 0.1709], ["Ga", 0.0, 0.8333, 0.1709], ["Ga", 1.0, 0.3333, 0.1709], ["N", 0.0, 0.5, 0.185], ["N", 0.1667, 0.8333, 0.185], ["N", 0.0, 0.0, 0.185], ["N", 0.1667, 0.3333, 0.185], ["N", 0.3333, 0.6667, 0.185], ["N", 0.3333, 0.1667, 0.185], ["N", 0.5, 0.5, 0.185], ["N", 0.6667, 0.8333, 0.185], ["N", 0.5, 0.0, 0.185], ["N", 0.6667, 0.3333, 0.185], ["N", 0.8333, 0.6667, 0.185], ["N", 0.8333, 0.1667, 0.185], ["Ga", 0.0, 0.5, 0.2279], ["Ga", 0.1667, 0.8333, 0.2279], ["Ga", 0.0, 0.0, 0.2279], ["Ga", 0.1667, 0.3333, 0.2279], ["Ga", 0.3333, 0.6667, 0.2279], ["Ga", 0.3333, 0.1667, 0.2279], ["Ga", 0.5, 0.5, 0.2279], ["Ga", 0.6667, 0.8333, 0.2279], ["Ga", 0.5, 0.0, 0.2279], ["Ga", 0.6667, 0.3333, 0.2279], ["Ga", 0.8333, 0.6667, 0.2279], ["Ga", 0.8333, 0.1667, 0.2279], ["N", 0.1667, 0.6667, 0.242], ["N", 0.3333, 1.0, 0.242], ["N", 0.1667, 0.1667, 0.242], ["N", 0.3333, 0.5, 0.242], ["N", 0.5, 0.8333, 0.242], ["N", 0.5, 0.3333, 0.242], ["N", 0.6667, 0.6667, 0.242], ["N", 0.8333, 1.0, 0.242], ["N", 0.6667, 0.1667, 0.242], ["N", 0.8333, 0.5, 0.242], ["N", 0.0, 0.8333, 0.242], ["N", 1.0, 0.3333, 0.242], ["H", 0.3333, 1.0, 0.2643], ["H", 0.1667, 0.1667, 0.2643], ["H", 0.3333, 0.5, 0.2643], ["H", 0.5, 0.8333, 0.2643], ["H", 0.6667, 0.6667, 0.2643], ["H", 0.6667, 0.1667, 0.2643], ["H", 0.8333, 0.5, 0.2643], ["H", 0.0, 0.8333, 0.2643], ["H", 1.0, 0.3333, 0.2643], ["Y", 0.0522, 0.8647, 0.8045], ["Al", 0.7142, 0.2123, 0.9507], ["O", 0.2458, 0.112, 0.8166], ["O", 0.4738, 0.8425, 0.7611], ["O", 0.7386, 0.8761, 0.7736], ["O", 0.547, 0.3297, 0.8462], ["Y", 0.7207, 0.3285, 0.8721], ["O", 0.0639, 0.6369, 0.7058], ["O", 0.3607, 0.3307, 0.8898], ["O", 0.4006, 0.0469, 0.7661], ["O", 0.7361, 0.9911, 0.7057], ["O", 0.7845, 0.2813, 0.9149], ["Y", 0.4031, 0.6719, 0.869], ["Y", 0.4109, 0.9591, 0.9218], ["Y", 0.4763, 0.3203, 0.9317], ["O", 0.8665, 0.9332, 0.8915], ["O", 0.016, 0.97, 0.9575], ["O", 0.3906, 0.5917, 0.914], ["Al", 0.573, 0.7558, 0.7574], ["Al", 0.5696, 0.9931, 0.857], ["O", 0.354, 0.6844, 0.9605], ["Al", 0.5607, 0.0395, 0.758], ["O", 0.1767, 0.787, 0.7861], ["Y", 0.1073, 0.4823, 0.8271], ["O", 0.1928, 0.5268, 0.7826], ["O", 0.8509, 0.1602, 0.6588], ["Al", 0.1768, 0.9896, 0.9447], ["Y", 0.2124, 0.6802, 0.7465], ["Al", 0.8185, 0.5026, 0.6667], ["O", 0.5032, 0.0307, 0.6572], ["Y", 0.0244, 0.3537, 0.7573], ["O", 0.7421, 0.1415, 0.856], ["Al", 0.9787, 0.9732, 0.8609], ["O", 0.2765, 0.0653, 0.7117], ["O", 0.5515, 0.848, 0.8357], ["O", 0.6311, 0.3779, 0.7797], ["O", 0.8811, 0.9525, 0.8286], ["O", 0.9565, 0.5308, 0.7583], ["O", 0.9722, 0.196, 0.7182], ["Y", 0.6841, 0.739, 0.8179], ["O", 0.6502, 0.7887, 0.956], ["O", 0.1879, 0.478, 0.7191], ["O", 0.215, 0.9792, 0.908], ["O", 0.1074, 0.0098, 0.7642], ["Al", 0.8473, 0.004, 0.6739], ["O", 0.1633, 0.8189, 0.656], ["O", 0.9255, 0.5061, 0.8512], ["O", 0.3259, 0.8078, 0.708], ["O", 0.2448, 0.6986, 0.8418], ["O", 0.4559, 0.3708, 0.7089], ["Al", 0.016, 0.3463, 0.9406], ["Al", 0.1774, 0.1675, 0.7882], ["O", 0.9187, 0.4054, 0.9662], ["Al", 0.2501, 0.6201, 0.9275], ["O", 0.839, 0.66, 0.6528], ["O", 0.2239, 0.4479, 0.8607], ["Al", 0.529, 0.4465, 0.8712], ["Y", 0.8059, 0.1023, 0.8061], ["Y", 0.4786, 0.1957, 0.8048], ["O", 0.9366, 0.7019, 0.9075], ["O", 0.5814, 0.0993, 0.7192], ["Y", 0.3772, 0.8525, 0.8073], ["Y", 0.0228, 0.3526, 0.6818], ["O", 0.9061, 0.8967, 0.7011], ["Al", 0.4845, 0.6425, 0.947], ["O", 0.5274, 0.5555, 0.657], ["Y", 0.0868, 0.7143, 0.8767], ["O", 0.1936, 0.3595, 0.6572], ["Al", 0.2822, 0.083, 0.7485], ["Al", 0.904, 0.5184, 0.7221], ["O", 0.5717, 0.942, 0.8937], ["Y", 0.482, 0.2006, 0.6856], ["Y", 0.5192, 0.452, 0.7524], ["O", 0.3153, 0.1499, 0.9593], ["O", 0.667, 0.3499, 0.6561], ["Y", 0.1236, 0.9709, 0.6779], ["O", 0.6918, 0.8555, 0.6574], ["O", 0.8285, 0.649, 0.9624], ["O", 0.5564, 0.6706, 0.7226], ["O", 0.6518, 0.4609, 0.8995], ["O", 0.0378, 0.2637, 0.9078], ["O", 0.5569, 0.602, 0.856], ["Y", 0.3588, 0.4824, 0.6889], ["O", 0.4266, 0.015, 0.8448], ["O", 0.2817, 0.7508, 0.9014], ["Y", 0.8353, 0.4879, 0.7986], ["O", 0.2109, 0.862, 0.9597], ["O", 0.9676, 0.4908, 0.6555], ["O", 0.6536, 0.3307, 0.9602], ["O", 0.1164, 0.1437, 0.8665], ["O", 0.162, 0.3761, 0.9611], ["O", 0.4916, 0.1652, 0.9011], ["Y", 0.3029, 0.1065, 0.8683], ["Y", 0.8148, 0.0937, 0.9008], ["O", 0.8549, 0.3441, 0.7132], ["O", 0.5904, 0.072, 0.7983], ["O", 0.993, 0.0249, 0.6525], ["O", 0.0713, 0.5177, 0.9228], ["O", 0.5329, 0.617, 0.7819], ["O", 0.9088, 0.3321, 0.8037], ["O", 0.4896, 0.4967, 0.9607], ["O", 0.8451, 0.1588, 0.956], ["O", 0.8455, 0.6856, 0.8063], ["O", 0.7783, 0.5399, 0.7039], ["Al", 0.1821, 0.3057, 0.8838], ["O", 0.3102, 0.1451, 0.6553], ["Y", 0.5223, 0.8935, 0.6861], ["Y", 0.8451, 0.8066, 0.9309], ["Y", 0.9055, 0.0038, 0.7422], ["O", 0.7668, 0.1276, 0.7573], ["O", 0.0763, 0.8846, 0.8533], ["Y", 0.7114, 0.6911, 0.6859], ["Y", 0.8586, 0.5152, 0.9332], ["Al", 0.7697, 0.1593, 0.7189], ["O", 0.3207, 0.6746, 0.66], ["Al", 0.2027, 0.717, 0.6797], ["O", 0.5584, 0.0484, 0.9591], ["O", 0.0327, 0.187, 0.7842], ["O", 0.3323, 0.2533, 0.7669]]}, "structure_after_r2scan": {"lattice_angstrom": [[9.567, 5.524, 0.0], [-9.567, 5.524, 0.0], [0.0, 0.0, 45.58]], "sites_fractional": [["Ga", 0.9947, 0.4988, 0.6143], ["Ga", 0.1668, 0.8322, 0.6149], ["Ga", 0.9976, 0.0061, 0.6127], ["Ga", 0.1709, 0.3362, 0.6166], ["Ga", 0.3292, 0.6656, 0.6181], ["Ga", 0.3279, 0.165, 0.6157], ["Ga", 0.5029, 0.5075, 0.6172], ["Ga", 0.6663, 0.8347, 0.6157], ["Ga", 0.4981, 0.0052, 0.6171], ["Ga", 0.6617, 0.3326, 0.6149], ["Ga", 0.8342, 0.6709, 0.6126], ["Ga", 0.8323, 0.1661, 0.6172], ["N", 0.1642, 0.6644, 0.6018], ["N", 0.3318, 0.9999, 0.6012], ["N", 0.1665, 0.1711, 0.6007], ["N", 0.3351, 0.5046, 0.6023], ["N", 0.4968, 0.8343, 0.6037], ["N", 0.4958, 0.3357, 0.6024], ["N", 0.667, 0.6707, 0.6008], ["N", 0.8283, 0.0013, 0.6005], ["N", 0.6674, 0.1684, 0.6022], ["N", 0.8296, 0.4996, 0.6003], ["N", 0.0028, 0.8384, 0.601], ["N", 0.0001, 0.3331, 0.6026], ["Ga", 0.167, 0.6663, 0.5588], ["Ga", 0.3336, 0.0002, 0.5588], ["Ga", 0.1675, 0.1681, 0.5584], ["Ga", 0.3337, 0.5009, 0.5594], ["Ga", 0.4992, 0.8334, 0.5598], ["Ga", 0.4992, 0.3341, 0.5592], ["Ga", 0.6659, 0.667, 0.5584], ["Ga", 0.832, 0.0002, 0.5583], ["Ga", 0.667, 0.1666, 0.5592], ["Ga", 0.8327, 0.4994, 0.558], ["Ga", 0.001, 0.8343, 0.5583], ["Ga", 0.0001, 0.3326, 0.5593], ["N", 0.0, 0.5, 0.5445], ["N", 0.1667, 0.8333, 0.5445], ["N", 0.0, 0.0, 0.5445], ["N", 0.1667, 0.3333, 0.5445], ["N", 0.3333, 0.6667, 0.5445], ["N", 0.3333, 0.1667, 0.5445], ["N", 0.5, 0.5, 0.5445], ["N", 0.6667, 0.8333, 0.5445], ["N", 0.5, 0.0, 0.5445], ["N", 0.6667, 0.3333, 0.5445], ["N", 0.8333, 0.6667, 0.5445], ["N", 0.8333, 0.1667, 0.5445], ["Ga", 0.0, 0.5, 0.5016], ["Ga", 0.1667, 0.8333, 0.5016], ["Ga", 0.0, 0.0, 0.5016], ["Ga", 0.1667, 0.3333, 0.5016], ["Ga", 0.3333, 0.6667, 0.5016], ["Ga", 0.3333, 0.1667, 0.5016], ["Ga", 0.5, 0.5, 0.5016], ["Ga", 0.6667, 0.8333, 0.5016], ["Ga", 0.5, 0.0, 0.5016], ["Ga", 0.6667, 0.3333, 0.5016], ["Ga", 0.8333, 0.6667, 0.5016], ["Ga", 0.8333, 0.1667, 0.5016], ["N", 0.1667, 0.6667, 0.4876], ["N", 0.3333, 1.0, 0.4876], ["N", 0.1667, 0.1667, 0.4876], ["N", 0.3333, 0.5, 0.4876], ["N", 0.5, 0.8333, 0.4876], ["N", 0.5, 0.3333, 0.4876], ["N", 0.6667, 0.6667, 0.4876], ["N", 0.8333, 1.0, 0.4876], ["N", 0.6667, 0.1667, 0.4876], ["N", 0.8333, 0.5, 0.4876], ["N", 0.0, 0.8333, 0.4876], ["N", 1.0, 0.3333, 0.4876], ["Ga", 0.1667, 0.6667, 0.4446], ["Ga", 0.3333, 1.0, 0.4446], ["Ga", 0.1667, 0.1667, 0.4446], ["Ga", 0.3333, 0.5, 0.4446], ["Ga", 0.5, 0.8333, 0.4446], ["Ga", 0.5, 0.3333, 0.4446], ["Ga", 0.6667, 0.6667, 0.4446], ["Ga", 0.8333, 1.0, 0.4446], ["Ga", 0.6667, 0.1667, 0.4446], ["Ga", 0.8333, 0.5, 0.4446], ["Ga", 0.0, 0.8333, 0.4446], ["Ga", 1.0, 0.3333, 0.4446], ["N", 0.0, 0.5, 0.4306], ["N", 0.1667, 0.8333, 0.4306], ["N", 0.0, 0.0, 0.4306], ["N", 0.1667, 0.3333, 0.4306], ["N", 0.3333, 0.6667, 0.4306], ["N", 0.3333, 0.1667, 0.4306], ["N", 0.5, 0.5, 0.4306], ["N", 0.6667, 0.8333, 0.4306], ["N", 0.5, 0.0, 0.4306], ["N", 0.6667, 0.3333, 0.4306], ["N", 0.8333, 0.6667, 0.4306], ["N", 0.8333, 0.1667, 0.4306], ["Ga", 0.0, 0.5, 0.3876], ["Ga", 0.1667, 0.8333, 0.3876], ["Ga", 0.0, 0.0, 0.3876], ["Ga", 0.1667, 0.3333, 0.3876], ["Ga", 0.3333, 0.6667, 0.3876], ["Ga", 0.3333, 0.1667, 0.3876], ["Ga", 0.5, 0.5, 0.3876], ["Ga", 0.6667, 0.8333, 0.3876], ["Ga", 0.5, 0.0, 0.3876], ["Ga", 0.6667, 0.3333, 0.3876], ["Ga", 0.8333, 0.6667, 0.3876], ["Ga", 0.8333, 0.1667, 0.3876], ["N", 0.1667, 0.6667, 0.3736], ["N", 0.3333, 1.0, 0.3736], ["N", 0.1667, 0.1667, 0.3736], ["N", 0.3333, 0.5, 0.3736], ["N", 0.5, 0.8333, 0.3736], ["N", 0.5, 0.3333, 0.3736], ["N", 0.6667, 0.6667, 0.3736], ["N", 0.8333, 1.0, 0.3736], ["N", 0.6667, 0.1667, 0.3736], ["N", 0.8333, 0.5, 0.3736], ["N", 0.0, 0.8333, 0.3736], ["N", 1.0, 0.3333, 0.3736], ["H", 0.3333, 1.0, 0.3512], ["H", 0.1667, 0.1667, 0.3512], ["H", 0.3333, 0.5, 0.3512], ["H", 0.5, 0.8333, 0.3512], ["H", 0.6667, 0.6667, 0.3512], ["H", 0.6667, 0.1667, 0.3512], ["H", 0.8333, 0.5, 0.3512], ["H", 0.0, 0.8333, 0.3512], ["H", 1.0, 0.3333, 0.3512], ["Ga", 0.9928, 0.4878, 0.0024], ["Ga", 0.1716, 0.8317, 0.9992], ["Ga", 0.003, 0.9959, 0.9986], ["Ga", 0.169, 0.3371, 0.9988], ["Ga", 0.3306, 0.6653, 0.0009], ["Ga", 0.3319, 0.163, 0.0004], ["Ga", 0.5005, 0.4979, 0.001], ["Ga", 0.6647, 0.8266, 0.9974], ["Ga", 0.5058, 0.0032, 0.999], ["Ga", 0.6677, 0.3367, 0.0014], ["Ga", 0.8342, 0.6642, 0.0017], ["Ga", 0.8417, 0.1655, 0.9992], ["N", 0.1624, 0.6611, 0.0134], ["N", 0.3388, 0.9998, 0.0141], ["N", 0.1657, 0.1661, 0.013], ["N", 0.3354, 0.5013, 0.0145], ["N", 0.5023, 0.8342, 0.0128], ["N", 0.4979, 0.3303, 0.0141], ["N", 0.6666, 0.6656, 0.0144], ["N", 0.8331, 0.9933, 0.0116], ["N", 0.6739, 0.1693, 0.0132], ["N", 0.8317, 0.4984, 0.016], ["N", 0.0045, 0.8323, 0.014], ["N", 0.0015, 0.3263, 0.0159], ["Ga", 0.166, 0.6663, 0.0568], ["Ga", 0.3344, 0.0001, 0.0568], ["Ga", 0.166, 0.167, 0.0562], ["Ga", 0.333, 0.4997, 0.057], ["Ga", 0.5011, 0.834, 0.0563], ["Ga", 0.4995, 0.3329, 0.0571], ["Ga", 0.6665, 0.667, 0.0569], ["Ga", 0.8333, 0.9987, 0.0559], ["Ga", 0.6681, 0.1671, 0.0565], ["Ga", 0.8329, 0.5, 0.0579], ["Ga", 0.001, 0.8336, 0.0567], ["Ga", 0.0003, 0.3318, 0.0576], ["N", 0.0, 0.5, 0.071], ["N", 0.1667, 0.8333, 0.071], ["N", 0.0, 0.0, 0.071], ["N", 0.1667, 0.3333, 0.071], ["N", 0.3333, 0.6667, 0.071], ["N", 0.3333, 0.1667, 0.071], ["N", 0.5, 0.5, 0.071], ["N", 0.6667, 0.8333, 0.071], ["N", 0.5, 0.0, 0.071], ["N", 0.6667, 0.3333, 0.071], ["N", 0.8333, 0.6667, 0.071], ["N", 0.8333, 0.1667, 0.071], ["Ga", 0.0, 0.5, 0.114], ["Ga", 0.1667, 0.8333, 0.114], ["Ga", 0.0, 0.0, 0.114], ["Ga", 0.1667, 0.3333, 0.114], ["Ga", 0.3333, 0.6667, 0.114], ["Ga", 0.3333, 0.1667, 0.114], ["Ga", 0.5, 0.5, 0.114], ["Ga", 0.6667, 0.8333, 0.114], ["Ga", 0.5, 0.0, 0.114], ["Ga", 0.6667, 0.3333, 0.114], ["Ga", 0.8333, 0.6667, 0.114], ["Ga", 0.8333, 0.1667, 0.114], ["N", 0.1667, 0.6667, 0.128], ["N", 0.3333, 1.0, 0.128], ["N", 0.1667, 0.1667, 0.128], ["N", 0.3333, 0.5, 0.128], ["N", 0.5, 0.8333, 0.128], ["N", 0.5, 0.3333, 0.128], ["N", 0.6667, 0.6667, 0.128], ["N", 0.8333, 1.0, 0.128], ["N", 0.6667, 0.1667, 0.128], ["N", 0.8333, 0.5, 0.128], ["N", 0.0, 0.8333, 0.128], ["N", 1.0, 0.3333, 0.128], ["Ga", 0.1667, 0.6667, 0.1709], ["Ga", 0.3333, 1.0, 0.1709], ["Ga", 0.1667, 0.1667, 0.1709], ["Ga", 0.3333, 0.5, 0.1709], ["Ga", 0.5, 0.8333, 0.1709], ["Ga", 0.5, 0.3333, 0.1709], ["Ga", 0.6667, 0.6667, 0.1709], ["Ga", 0.8333, 1.0, 0.1709], ["Ga", 0.6667, 0.1667, 0.1709], ["Ga", 0.8333, 0.5, 0.1709], ["Ga", 0.0, 0.8333, 0.1709], ["Ga", 1.0, 0.3333, 0.1709], ["N", 0.0, 0.5, 0.185], ["N", 0.1667, 0.8333, 0.185], ["N", 0.0, 0.0, 0.185], ["N", 0.1667, 0.3333, 0.185], ["N", 0.3333, 0.6667, 0.185], ["N", 0.3333, 0.1667, 0.185], ["N", 0.5, 0.5, 0.185], ["N", 0.6667, 0.8333, 0.185], ["N", 0.5, 0.0, 0.185], ["N", 0.6667, 0.3333, 0.185], ["N", 0.8333, 0.6667, 0.185], ["N", 0.8333, 0.1667, 0.185], ["Ga", 0.0, 0.5, 0.2279], ["Ga", 0.1667, 0.8333, 0.2279], ["Ga", 0.0, 0.0, 0.2279], ["Ga", 0.1667, 0.3333, 0.2279], ["Ga", 0.3333, 0.6667, 0.2279], ["Ga", 0.3333, 0.1667, 0.2279], ["Ga", 0.5, 0.5, 0.2279], ["Ga", 0.6667, 0.8333, 0.2279], ["Ga", 0.5, 0.0, 0.2279], ["Ga", 0.6667, 0.3333, 0.2279], ["Ga", 0.8333, 0.6667, 0.2279], ["Ga", 0.8333, 0.1667, 0.2279], ["N", 0.1667, 0.6667, 0.242], ["N", 0.3333, 1.0, 0.242], ["N", 0.1667, 0.1667, 0.242], ["N", 0.3333, 0.5, 0.242], ["N", 0.5, 0.8333, 0.242], ["N", 0.5, 0.3333, 0.242], ["N", 0.6667, 0.6667, 0.242], ["N", 0.8333, 1.0, 0.242], ["N", 0.6667, 0.1667, 0.242], ["N", 0.8333, 0.5, 0.242], ["N", 0.0, 0.8333, 0.242], ["N", 1.0, 0.3333, 0.242], ["H", 0.3333, 1.0, 0.2643], ["H", 0.1667, 0.1667, 0.2643], ["H", 0.3333, 0.5, 0.2643], ["H", 0.5, 0.8333, 0.2643], ["H", 0.6667, 0.6667, 0.2643], ["H", 0.6667, 0.1667, 0.2643], ["H", 0.8333, 0.5, 0.2643], ["H", 0.0, 0.8333, 0.2643], ["H", 1.0, 0.3333, 0.2643], ["Y", 0.0421, 0.8549, 0.8046], ["Al", 0.6994, 0.1999, 0.9494], ["O", 0.2345, 0.1008, 0.8162], ["O", 0.4661, 0.837, 0.7608], ["O", 0.7298, 0.8672, 0.773], ["O", 0.5332, 0.3207, 0.8458], ["Y", 0.706, 0.3191, 0.8721], ["O", 0.0545, 0.6326, 0.7056], ["O", 0.3503, 0.3235, 0.8893], ["O", 0.3898, 0.0343, 0.7662], ["O", 0.7287, 0.9854, 0.7051], ["O", 0.7749, 0.2731, 0.9144], ["Y", 0.3968, 0.6686, 0.8684], ["Y", 0.4006, 0.9523, 0.9211], ["Y", 0.4706, 0.3166, 0.931], ["O", 0.8579, 0.9256, 0.8911], ["O", 0.0125, 0.9692, 0.9575], ["O", 0.3898, 0.5899, 0.9135], ["Al", 0.5638, 0.7494, 0.7568], ["Al", 0.5611, 0.9872, 0.8563], ["O", 0.3482, 0.6784, 0.96], ["Al", 0.5537, 0.0336, 0.7579], ["O", 0.1652, 0.7755, 0.7864], ["Y", 0.1005, 0.4764, 0.8263], ["O", 0.185, 0.518, 0.7818], ["O", 0.8474, 0.155, 0.658], ["Al", 0.1741, 0.9904, 0.9451], ["Y", 0.2022, 0.6721, 0.7462], ["Al", 0.8144, 0.5, 0.6665], ["O", 0.4997, 0.027, 0.6572], ["Y", 0.0156, 0.3455, 0.7569], ["O", 0.7339, 0.1352, 0.8554], ["Al", 0.9703, 0.9649, 0.8605], ["O", 0.2736, 0.0625, 0.7115], ["O", 0.5442, 0.8433, 0.8348], ["O", 0.6204, 0.3702, 0.7792], ["O", 0.8733, 0.9428, 0.8281], ["O", 0.9476, 0.5223, 0.758], ["O", 0.9637, 0.1888, 0.7175], ["Y", 0.6762, 0.7311, 0.817], ["O", 0.6477, 0.7863, 0.9558], ["O", 0.1783, 0.4724, 0.7184], ["O", 0.2113, 0.9817, 0.9083], ["O", 0.0983, 0.9975, 0.7636], ["Al", 0.8405, 0.9976, 0.6736], ["O", 0.1581, 0.8151, 0.6557], ["O", 0.915, 0.4984, 0.8501], ["O", 0.3164, 0.8004, 0.7076], ["O", 0.238, 0.692, 0.8412], ["O", 0.4512, 0.3695, 0.7085], ["Al", 0.0102, 0.3411, 0.9406], ["Al", 0.1659, 0.1544, 0.7875], ["O", 0.9299, 0.4181, 0.9659], ["Al", 0.2448, 0.6123, 0.9268], ["O", 0.8324, 0.6564, 0.6527], ["O", 0.2131, 0.4422, 0.8611], ["Al", 0.5171, 0.4397, 0.8704], ["Y", 0.7979, 0.0945, 0.8056], ["Y", 0.4677, 0.1881, 0.8042], ["O", 0.9304, 0.6943, 0.9069], ["O", 0.5742, 0.094, 0.7192], ["Y", 0.3691, 0.8469, 0.8067], ["Y", 0.0158, 0.3458, 0.6815], ["O", 0.8983, 0.8906, 0.7007], ["Al", 0.4814, 0.6398, 0.9467], ["O", 0.5204, 0.5512, 0.6566], ["Y", 0.0779, 0.702, 0.8758], ["O", 0.1882, 0.3569, 0.6569], ["Al", 0.2733, 0.0714, 0.7483], ["Al", 0.8955, 0.5115, 0.722], ["O", 0.5622, 0.9349, 0.8929], ["Y", 0.4777, 0.1978, 0.6856], ["Y", 0.5063, 0.4432, 0.7525], ["O", 0.3141, 0.149, 0.9595], ["O", 0.663, 0.3477, 0.6556], ["Y", 0.118, 0.9657, 0.6783], ["O", 0.6856, 0.8506, 0.6569], ["O", 0.8261, 0.6455, 0.9622], ["O", 0.5457, 0.6676, 0.7217], ["O", 0.6411, 0.4557, 0.8984], ["O", 0.0278, 0.2537, 0.9078], ["O", 0.544, 0.5931, 0.8545], ["Y", 0.3524, 0.4806, 0.6888], ["O", 0.4186, 0.0093, 0.8443], ["O", 0.2734, 0.7441, 0.9011], ["Y", 0.8251, 0.4777, 0.7983], ["O", 0.2057, 0.8603, 0.9596], ["O", 0.9644, 0.4888, 0.6552], ["O", 0.6508, 0.3257, 0.9598], ["O", 0.1063, 0.137, 0.8656], ["O", 0.1578, 0.3686, 0.9603], ["O", 0.4887, 0.1618, 0.9005], ["Y", 0.2952, 0.1014, 0.8676], ["Y", 0.8063, 0.0872, 0.8993], ["O", 0.8472, 0.3376, 0.7128], ["O", 0.5847, 0.0701, 0.7978], ["O", 0.9873, 0.0182, 0.6525], ["O", 0.0666, 0.5086, 0.9204], ["O", 0.5225, 0.6102, 0.7812], ["O", 0.9032, 0.3242, 0.8029], ["O", 0.4879, 0.4943, 0.9602], ["O", 0.8392, 0.1624, 0.9566], ["O", 0.8352, 0.6755, 0.8053], ["O", 0.7711, 0.5337, 0.7035], ["Al", 0.1713, 0.2979, 0.8835], ["O", 0.3055, 0.1405, 0.6552], ["Y", 0.514, 0.8871, 0.6863], ["Y", 0.8439, 0.8025, 0.9306], ["Y", 0.8974, 0.9968, 0.7419], ["O", 0.7596, 0.1187, 0.7568], ["O", 0.0674, 0.876, 0.8535], ["Y", 0.7031, 0.6848, 0.6859], ["Y", 0.8548, 0.5096, 0.933], ["Al", 0.7623, 0.1526, 0.7186], ["O", 0.3126, 0.6694, 0.6596], ["Al", 0.1935, 0.71, 0.6794], ["O", 0.5474, 0.0394, 0.9586], ["O", 0.0223, 0.1749, 0.7827], ["O", 0.3223, 0.2413, 0.7665]]}, "definitions": "The barrier for holes is the channel's valence edge less the insulator's, and that for electrons is the insulator's conduction edge less the channel's. By our own rule, the glass's valence edge passes over one filled level for every 20 anions, which in oxides usually puts it 0.2 to 0.7 eV under the highest, and with nitrogen can put it further. Its conduction edge passes over up to as many empty levels that are spread over fewer than ten atoms.", "run_times": ["r²SCAN and HSE06 on the channel's crystal (4 atoms): 11 s on 16 vCPUs (Intel Xeon).", "melt, quench and vibrations of the glass with PET-MAD, 6 runs (105 atoms): 1,989 to 2,184 s each on 4 vCPUs (AMD EPYC).", "r²SCAN relaxation of the glass in the DFT code, 6 runs (105 atoms): 94 to 702 s each on 16 vCPUs (AMD EPYC, Intel Xeon).", "levels of the glass in the DFT code, once with HSE06 and twice with dielectric-dependent PBE0, 6 runs (105 atoms): 182 to 399 s each on 16 vCPUs (AMD EPYC, Intel Xeon).", "melt and quench of the insulator on the channel with PET-MAD, 10 runs (287 atoms): 1,051 to 1,559 s each on 16 vCPUs (AMD EPYC).", "r²SCAN relaxation of the stack in the DFT code, 10 runs (377 atoms): 304 to 1,069 s each on 16 vCPUs (AMD EPYC, Intel Xeon)."]}